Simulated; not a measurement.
{"formula": "Zn2TeSe", "space_group": "Cm", "property": "point defect", "of": {"defect": "Te vacancy", "site": ["Te", "2a", 0.6761, 0, 0.54]}, "method": {"name": "r²SCAN+rVV10 supercell at one k-point, searched from several starting structures in PBEsol, corrected for its size, and set against HSE06's band edges", "program": "VASP 6.6.1, with our DFT code for the band edges and the permittivity, and pydefect 0.10.1 for the correction", "known_error": "Seven anion vacancies' levels were 0.6 eV from measured ones on average; formation energies were 0.5 eV off for Schottky and Frenkel pairs, nearly all in halides, and a like calculation of neutral oxygen vacancies was 0.8 eV off."}, "notes": ["Charges from +2 to −4 were calculated, in a supercell of 48 atoms whose images lie 11.0 Å apart. There, at one mean-value k-point, away from Γ, VASP relaxed 22 defect structures with PBEsol, and then, with r²SCAN+rVV10, the best at each charge that the defect held. A relaxation stops, often at its first step in the second functional, once it is predicted to gain under 4 meV more in the first or 8 meV in the second, and that gain is counted. One that runs out of steps may have up to 50 meV left. The size correction (after Kumagai and Oba) uses a static permittivity of 9.9 to 10.1 by axis. Of two sites it is on the one that is lowest at a charge of +2, by 0.01 eV in PBEsol. Its other charges were started only there, and on another site its levels may differ.", "The remaining notes are on the crystal's structure and ground state.", "The gap in r²SCAN+rVV10 is typically 20 to 30% too narrow, by our tests.", "With spin–orbit coupling a gap in r²SCAN+rVV10 is usually too narrow, so it needn't be nearer the real one than the gap without."], "caution": "Some of these results are doubtful; see the notes after them.", "structure": {"cell": {"a": 13.736, "b": 4.154, "c": 7.17, "beta": 100.22}, "sites": [["Zn", "2a", 0, 0, 0], ["Zn", "2a", 0.2363, 0, 0.7482], ["Zn", "2a", 0.4827, 0, 0.4668], ["Zn", "2a", 0.7463, 0, 0.2215], ["Te", "2a", 0.4301, 0, 0.8009], ["Te", "2a", 0.6761, 0, 0.54], ["Se", "2a", 0.1819, 0, 0.0543], ["Se", "2a", 0.9276, 0, 0.2906]], "relaxed_in": "r²SCAN+rVV10", "starting_structure": "a calculated one from the Alexandria database"}, "values": {"host_band_gap_eV": 2.1, "stable_charges": [2, 0, -2], "further_charges_may_be_stable": true, "transition_levels": [{"charges": "+2/0", "above_valence_band_eV": 0.9, "below_conduction_band_eV": 1.21}, {"charges": "0/-2", "above_valence_band_eV": 1.62, "below_conduction_band_eV": 0.48}], "formation_energy_with_fermi_level_at_valence_band_top_eV": {"+2": 0.71, "+1": 2.1, "0": 2.5, "-1": 4.22, "-2": 5.75, "-3": 8.56}, "formation_energy_with_fermi_level_in_mid_gap_eV": 2.5, "growth_for_these_energies": {"favours_the_defect": "most", "chemical_potentials_from_elements_at_0_K_eV": {"Te": -1.07}, "in_equilibrium_with": ["the phases into which the crystal would decompose, in its place", "elemental Zn", "solid ZnTe from the Materials Project"]}, "opposite_growth": {"chemical_potentials_from_elements_at_0_K_eV": {"Te": 0.0}, "in_equilibrium_with": ["the phases into which the crystal would decompose, in its place", "elemental Te"], "adds_to_formation_energy_eV": 1.07}, "capture_of_a_carrier": {"charge_before": 1, "captures": "hole", "zero_phonon_line_eV": 1.39, "relaxation_energy_eV": 1.0, "mean_phonon_energy_meV": 13, "huang_rhys_factor": 78.4, "classical_barrier_to_nonradiative_capture_eV": 0.04, "emission_peak_if_radiative_eV": null, "emission_width_at_300_K_eV": null}}, "ground_state": {"method": "r²SCAN+rVV10", "program": "our DFT code", "energy_above_hull_meV_per_atom": 18, "magnetic_order": "none"}, "notes_on_the_results": {"notes": ["Aligned by the mean electrostatic potential, HSE06's valence-band top lies 0.27 eV below r²SCAN+rVV10's, and its conduction-band bottom 0.24 eV above r²SCAN+rVV10's, whose gap is 1.59 eV with the supercell's settings. These values leave out spin–orbit coupling, which narrows the ground state's gap by 0.17 eV. Unless it is said below, a deep level stays put while those edges move, so its depth changes by that edge's shift.", "The level (+2/0) takes more than one electron at once (negative U), and there the charge +1 lies 0.49 eV higher. The level (0/−2) takes more than one electron at once, but there the charge −1 lies 0.09 eV higher, so near that a negative U isn't shown.", "At a charge of +2, its 4 nearest Zn (at first 2.61 to 2.63 Å away) move about 0.5 Å outwards. At a charge of 0, its 4 nearest Zn (at first 2.61 to 2.63 Å away) move by up to 0.4 Å outwards and 0.7 Å inwards. At a charge of −2, one Zn atom nearby moves 1.4 Å towards the site, and then has 1 Zn at 2.43 Å and 2 Te at 2.74 to 2.85 Å, while one other Zn atom moves 1.3 Å towards the site.", "These energies put the crystal 18 meV per atom above its competing phases of other formulas, which is within the functional's error, so it is taken as level with them, which narrows the chemical potentials' range or fixes them.", "At a charge of +1 the defect can capture a hole from the valence-band top, which frees 1.39 eV. The atoms then move, by 8.3 amu^½ Å in mass-weighted distance, and give 1.00 eV to phonons, so the emission peaks at 0.39 eV. Of that relaxation, 0.11 eV is the correction for the cell's size, mostly for the ions' polarisation beyond it. The motion and its forces are only those within the cell. By the forces that set off that motion, the phonons' mean energy is 13 meV, and so the Huang–Rhys factor is 78. That makes the band 0.26 eV wide at half its height in the cold, and 0.54 eV at 300 K. The two states' parabolas cross 0.04 eV up, which is the classical barrier to capture without light. Any error in HSE06's gap passes into these energies. This capture is at the level (+2/+1), 1.39 eV above the valence-band top and 0.71 eV below the conduction-band bottom. That isn't among the levels above, since the state at a charge of +1 misses being stable by 0.49 eV where it comes nearest. In that state, with one unpaired electron and 37% of the atoms' spin on one Zn, its 4 nearest Zn (at first 2.61 to 2.63 Å away) move by up to 0.3 Å outwards and 0.3 Å inwards. Stiff modes rule the phonons' mean energy, so the Huang–Rhys factor is a lower bound. By these energies so much of what the capture frees goes to phonons that it would hardly give light, so its peak and width are only for information. In our tests in GaN, this method's emission peaks were 0.15 to 0.9 eV too low.", "With the Fermi level at the conduction-band bottom, Se on Te's site and a distant vacancy of Se together cost 0.5 eV less, so there this vacancy may turn into such a pair.", "With the Fermi level at the valence-band top, the formation energy is 11.05 eV at a charge of −4. By these runs that charge is never stable, and in a larger cell the defect may not keep it.", "The size correction reaches 2.2 eV, so the energy at a charge of −3 is less sure. Only the nearest neighbours are listed, so longer bonds may be left out.", "Another form of this crystal is 4 meV per atom lower, so this one may be unstable to a distortion that this supercell can't hold."]}, "run_times": {"this_property": ["Our DFT code, r²SCAN single point, 2 runs (8 atoms): 9 s (60 k-points) and 20 s (192 k-points) on 4 vCPUs (AMD EPYC).", "Our DFT code, r²SCAN single point with band energies, 4 runs (8 atoms): from 11 s (60 k-points, bands at 15 k-points) to 27 s (60 k-points, bands at 108 k-points) on 4 vCPUs (AMD EPYC), summing to 63 s.", "Our DFT code, HSE06 single point with band energies (8 atoms, 64 k-points, bands at 1 k-point): 72 s on 16 vCPUs (AMD EPYC).", "Our DFT code, r²SCAN DFPT Γ-point phonons, permittivity and Born charges with their ground state (8 atoms, 80 k-points, 480-point k-mesh for the density and further k-points of its own for the field's response): 2.2 min on 16 vCPUs (AMD EPYC).", "pydefect, finite-size charge corrections, 29 runs: 1 to 4 s each on 4 vCPUs, summing to 68 s.", "Its runs, timed or not, include those on the perfect crystal, and any on an element, but not those behind its hull of competing phases."]}}